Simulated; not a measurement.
{"formula": "KCm(NH2)4", "space_group": "C2/c", "property": "refractive index and optical absorption", "method": {"name": "r²SCAN by independent particles, moved to HSE06's gap, without excitons, local fields, phonons or spin–orbit coupling", "program": "dft", "known_error": "We have no test on magnets, and in our tests on 54 other crystals with direct gaps over 1.2 eV, it missed the refractive index measured below the gap by 3% on average."}, "notes": ["In a magnet one shift for all transitions is crude, and those within an ion's own shell, which colour many such crystals, are missing. If p, d or f levels of Cm form a band edge, spin–orbit coupling mixes them, which can brighten a weak or forbidden transition, though not one that parity forbids, and can shrink the spread between polarisations. r²SCAN misplaces the f levels of Cm, so the transitions from or to them are unreliable.", "Spin–orbit coupling, which is left out, narrows the band gap by an estimated 0.28 eV, and may move the onsets by as much.", "The onsets share the error of HSE06's gap. We have no test on such magnets, and in our tests on four magnetic dioxides of actinides HSE06 missed the measured gap by 0.3 eV on average.", "The remaining notes are on the crystal's structure and ground state.", "Nearly all the compounds of Cm from which the hull is built are copies of like elements' compounds, so a missing competing phase is likelier than usual.", "The gap in r²SCAN is typically 20 to 30% too narrow, by our tests.", "With spin–orbit coupling a gap in r²SCAN is usually too narrow, so it needn't be nearer the real one than the gap without.", "r²SCAN can choose the wrong magnetic order, or give one to a crystal that really has none."], "structure": {"cell": {"a": 7.331, "b": 16.832, "c": 6.042, "beta": 120.74}, "sites": [["K", "4e", 0, 0.1941, 0.25], ["Cm", "4e", 0, 0.431, 0.25], ["N", "8f", 0.2163, 0.3311, 0.2061], ["N", "8f", 0.2195, 0.453, 0.718], ["H", "8f", 0.1317, 0.0234, 0.1982], ["H", "8f", 0.1358, 0.1533, 0.755], ["H", "8f", 0.1537, 0.3034, 0.0317], ["H", "8f", 0.2211, 0.4166, 0.8543]], "relaxed_in": "r²SCAN", "starting_structure": "a guess, made by putting other elements into another crystal's structure, with its cell estimated from like compounds, by learned potentials and a fit to DFT's volumes"}, "values": {"refractive_index_at_long_wavelengths": 1.7, "electronic_permittivity": 2.88, "refractive_index_at_589_nm": 1.73, "refractive_index_at_589_nm_by_polarisation": {"at 45° from a": 1.7, "at 15° from c": 1.74, "along b": 1.74}, "birefringence_at_long_wavelengths": 0.034, "birefringence_at_589_nm": 0.043, "abbe_number": 30, "onset_of_direct_absorption_at_1_per_μm_eV": 3.95, "onset_above_band_gap_eV": 0.18, "onset_of_direct_absorption_at_10_per_μm_eV": 5.2, "direct_absorption_at_589_nm_per_μm": 0, "efficiency_of_an_ideal_solar_cell_0.5_μm_thick_by_direct_absorption_percent": 0.1}, "ground_state": {"method": "r²SCAN", "program": "dft", "energy_above_hull_meV_per_atom": 0, "magnetic_order": "antiferromagnetic"}, "notes_on_the_results": {"notes": ["Every transition is moved up by 1.10 eV, which makes the least direct gap 3.87 eV, as in HSE06. The band gap in HSE06 is 3.77 eV, and without phonons nothing is absorbed between the two.", "The transition across r²SCAN's least direct gap, at Γ, is weak: its Kane energy 2|p|²/m is 0.60 eV, as a mean over polarisations. The first transition at that point whose mean Kane energy is 1 eV or more lies 2.63 eV higher.", "Some polarisation reaches 1 per μm at 3.88 eV, and at 4.12 eV all of them do, a spread of 0.24 eV. The first polarisation lies along b and the last nearly perpendicular to the bc plane, 90° apart.", "Up to 11 eV, the mean ε₂, smoothed by 0.1 eV, has peaks of 1.6 at 5.6 eV, 2.3 at 6.4 eV and 2.2 at 7.0 eV."]}, "run_times": {"this_property": ["HSE06 single point with band energies (28 atoms, 24 k-points, bands at 3 k-points, spin-polarised): 5.4 min on 16 vCPUs (Intel Xeon).", "r²SCAN single point with independent-particle optics, 2 runs (28 atoms, 120 k-points, spin-polarised): 72 s (1 k-point for the optics, 66 empty bands) and 10 min (98 empty bands, k·p interpolation between the k-points) on 16 vCPUs (Intel Xeon).", "Together these used 4.5 vCPU-hours."]}}